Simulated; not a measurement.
{"formula": "TlBiP2S6", "space_group": "P2_1", "property": "relaxed structure and formation energy", "method": {"name": "r²SCAN", "program": "dft", "known_error": "On compounds other than oxides and halides in our tests, it missed measured formation enthalpies by 0.06 eV per atom and volumes by 1.6% on average. Its competing phases and elements may have used any of our builds. Put on one zero, their energies agreed within 0.13 meV per atom in nine of ten, but about one magnetic run in fifty ended in another state."}, "notes": ["A learned potential took the relaxation's first steps, and DFT finished it. No distortion of lower symmetry was looked for, except any that an order of spins or orbitals brings, so the crystal may be unstable against one.", "The values with spin–orbit coupling rest on a further run, with no atom moved. All the others leave it out. In our tests on four compounds of Pb, formation energies lay 0.12 eV per atom below measured enthalpies on average without the coupling, and 0.03 below with it.", "The hull is built from a list of measured and predicted phases of these elements, in the same method. Most of those were relaxed by a learned potential and then loosely by DFT, which in a few left the potential's cell as it was.", "Without spin–orbit coupling, which lowers free atoms of Tl, Pb, Bi and Po, the cohesive energy is too high.", "A label such as P1 counts that element's sites, in the structure's order.", "Our list of phases has no other structure of this formula, so none was compared.", "Without spin–orbit coupling, the gap in r²SCAN of a compound of Pb, Bi or Po can be far wider than the real one, as it is in PbTe and Bi₂Te₃.", "With spin–orbit coupling a gap in r²SCAN is usually too narrow, so it needn't be nearer the real one than the gap without."], "values": {"formation_energy_eV_per_atom": -0.433, "energy_above_hull_meV_per_atom": 0, "cohesive_energy_eV_per_atom": 3.32, "band_gap_eV": 2.24, "gap_is_direct": false, "least_direct_gap_eV": 2.28, "density_g_per_cm3": 4.44, "volume_Å3_per_atom": 24.96, "magnetic_order": "none", "formation_energy_with_spin_orbit_eV_per_atom": -0.383, "band_gap_with_spin_orbit_eV": 1.51, "least_direct_gap_with_spin_orbit_eV": 1.65, "dimensions_of_bonding": 3, "is_polar": true, "nearest_neighbours_Å": {"P–S": 1.97, "Bi–S": 2.74, "Tl–S": 3.23}, "neighbours": {"Tl": "9 S at 3.23 to 3.62 Å", "Bi": "7 S at 2.74 to 3.22 Å [1 more S at 3.48 Å]", "P1 and P2": "3 S at 1.97 to 2.07 Å and 1 P at 2.24 Å", "S1 and S2": "1 P at 2.00 to 2.03 Å, 1 Bi at 2.84 to 3.10 Å and 2 Tl at 3.29 to 3.45 Å", "S3": "1 P at 2.07 Å and 2 Bi at 2.74 and 3.22 Å", "S4": "1 P at 1.97 Å and 3 Tl (1 at 3.23, 1 at 3.34 and 1 at 3.55 Å)", "S5": "1 P at 2.05 Å, 2 Bi at 2.90 and 3.21 Å and 1 Tl at 3.58 Å", "S6": "1 P at 2.06 Å, 1 Bi at 2.75 Å (P–S–Bi 86°) and 1 Tl at 3.62 Å"}, "shortest_distances_of_other_pairs_Å": {"Bi–P": 3.31, "Tl–P": 3.83}, "lowest_mixture_of_other_formulas": [{"formula": "Tl2BiP2S7", "space_group": "C2/c", "share_of_atoms": 0.6, "formation_energy_eV_per_atom": -0.472, "structure_is_from": "the Materials Project"}, {"formula": "Bi4(P2S6)3", "space_group": "P2_1/c", "share_of_atoms": 0.35, "formation_energy_eV_per_atom": -0.368, "structure_is_by_analogy": true}, {"formula": "PS", "space_group": "P2_1/c", "share_of_atoms": 0.05, "formation_energy_eV_per_atom": -0.194, "structure_is_by_analogy": true}], "energy_above_that_mixture_meV_per_atom": -11}, "measured": ["Measured at an unlisted temperature: a = 6.597 Å, b = 7.375 Å, c = 9.791 Å and β = 91.27° (Gave et al., Inorganic Chemistry, 2007; COD 4307993). The relaxed volume is 4.8% larger. In the measured cell, the relaxed fractional coordinates put every atom within 0.08 Å of its measured place.", "The measured optical gap is 1.81 eV, at 298 K, by diffuse reflectance, taken here to be of the form with space group P2_1 (Gave et al.).", "Measured: band gap 1.81 eV (optical).", "Measured: volume 23.81 Å³/atom (273 K, diffraction)."], "structure": {"cell": {"a": 6.684, "b": 7.519, "c": 9.936, "beta": 91.58}, "sites": [["Tl", "2a", 0.1944, 0, 0.0021], ["Bi", "2a", 0.2924, 0.2601, 0.4838], ["P", "2a", 0.1895, 0.7151, 0.3272], ["P", "2a", 0.3004, 0.4904, 0.2006], ["S", "2a", 0.071, 0.3017, 0.7521], ["S", "2a", 0.0903, 0.3001, 0.2304], ["S", "2a", 0.1546, 0.601, 0.5143], ["S", "2a", 0.3309, 0.5732, 0.0143], ["S", "2a", 0.411, 0.9034, 0.328], ["S", "2a", 0.4473, 0.9111, 0.692]], "relaxed_in": "r²SCAN", "before_relaxation": {"source": "a measured one from the Crystallography Open Database", "space_group": "P2_1", "cell": {"a": 6.597, "b": 7.375, "c": 9.791, "beta": 91.27}, "sites": [["Tl", "2a", 0.1955, 0, 0.0002], ["Bi", "2a", 0.2942, 0.2518, 0.4807], ["P", "2a", 0.1918, 0.714, 0.3242], ["P", "2a", 0.3002, 0.4858, 0.1971], ["S", "2a", 0.0725, 0.302, 0.7557], ["S", "2a", 0.0843, 0.2942, 0.2305], ["S", "2a", 0.1581, 0.5997, 0.5145], ["S", "2a", 0.3277, 0.5671, 0.0071], ["S", "2a", 0.4177, 0.902, 0.3228], ["S", "2a", 0.4433, 0.9026, 0.6965]]}}, "notes_on_the_results": {"notes": ["Through its 9 S, Tl shares faces with 2 Tl, edges with 1 Bi and 3 P, and corners with 4 Tl, 5 Bi and 3 P. Through its 7 S, Bi shares edges with 1 Tl and 2 P, and corners with 5 Tl, 4 Bi and 3 P. Through its 3 S, P1 shares edges with 1 Tl and 1 Bi, and corners with 1 Tl and 3 Bi. Through its 3 S, P2 shares edges with 2 Tl and 1 Bi, and corners with 2 Tl.", "The formation energy is relative to hcp Tl, rhombohedral Bi, black P (measured enthalpies usually start from red P or else from white P, which lies higher) and orthorhombic S₈.", "The PS in the mixture lies 30 meV per atom below a measured form, which is in space group C2/c (COD 2106562).", "The relaxed crystal is itself among the listed phases, one from the Materials Project, and the Materials Project or the COD lists a sample in its space group.", "No moments survive from a start with parallel spins.", "The band gap is indirect, from the zone-boundary point k = (0.5, 0, 0) to a point near k = (0.33, 0, −0.5). The least direct gap lies at a point near k = (0.47, 0.03, 0.26). Here k is in the reciprocal axes of the conventional cell."]}, "run_times": {"relaxation_and_ground_state": ["r²SCAN single point, 2 runs (20 atoms): 14 s (12 k-points) and 39 s (24 k-points, spin-polarised) on 4 vCPUs (AMD EPYC).", "r²SCAN relaxation, 2 runs (20 atoms): 14 s (80 k-points, 2 steps) and 21 s (24 k-points, 10 steps) on 16 vCPUs (AMD EPYC).", "r²SCAN single point with band energies, 2 runs (20 atoms, 24 k-points): 22 s (bands at 71 k-points) and 22 s (bands at 64 k-points) on 16 vCPUs (AMD EPYC).", "r²SCAN single point with band energies, 2 runs (20 atoms, 24 k-points, bands at 10 k-points): 25 to 26 s each on 4 vCPUs (AMD EPYC).", "r²SCAN+SOC single point with band energies, 2 runs (20 atoms, 12 k-points): 30 s (bands at 15 k-points) and 42 s (with a search for the band edges over many further k-points) on 16 vCPUs (AMD EPYC).", "Together these used 47 vCPU-minutes."]}}